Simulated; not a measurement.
{"fragment": "H2O", "formula": "H2O", "covered_by": "O*, 22 in the cell, or 20.5 a nm²", "face": "RuAl(100)", "about": "Part of a network of reactions for the thermal atomic layer deposition of RuAl on itself. The slab was cut from the crystal at rev-vdW-DF2's lattice (a = 2.993 Å), and is 8.8 Å thick, with its lowest 57% of atoms held and Al outermost. In rev-vdW-DF2 it had the lowest surface energy of 8 endings of 5 low-index faces that aren't polar, each in its smallest cell, at chemical potentials midway between those of the film's equilibria with its two neighbouring solids. In rev-vdW-DF2's tests of this slab with Cl, CO and an adatom, a finer k-mesh than the energies' moved an energy of adsorption by up to 0.02 eV (0.9%), a wider cell (where the site was the same) by 0.02 eV (0.9%), and more held layers by 0.02 eV (1.2%), where the percentages are of those energies' mean size.", "method": "Plane-wave PAW DFT in our DFT code. rev-vdW-DF2 made the structures and vibrations, from starts that learned potentials proposed, and r²SCAN+rVV10, optB88-vdW and RPBE are single points on those structures. optB88-vdW is close kin to rev-vdW-DF2, so their agreement shows little. RPBE has no dispersion, so it binds large fragments too weakly, to the slab and to each other. A star marks what is adsorbed. Energies are electronic, with no zero-point energy unless they say so. PET-MAD ran with D3 dispersion. The slab is Al48Ru36, with its lowest 48 atoms held, in a cell of 1.07 nm² by 25 Å, with a dipole correction. Its k-mesh is 2×2 shifted for structures and 3×3 for energies, which are extrapolated from a Gaussian smearing of 0.2 eV. Each energy had a search for lower electronic states. rev-vdW-DF2's also tested for a magnet, and the other methods have spin only where it found one. In a bond or a structure the slab's atoms are marked (s) and the layer's (l), and z is from the slab's highest atom under the layer alone. Atoms count as bonded within 1.22 times the sum of their covalent radii plus 0.1 Å, and hollows of different stacking aren't told apart. Wavenumbers are with the slab held still, so by the reduced mass the stretch of a bond to one of its atoms is too low, by up to about half where that atom is much the lighter. The layer is held still too, so the stretch of a heavy atom's bond to one of its light atoms can be several times too low. The layer's copies are spectators, and whatever the equation names is added to them. Every structure has that same count, which stay whole on the slab but are arranged anew, and its energy is taken against the layer alone, as its own search arranged it, which needn't be the lowest way. What is added can squeeze the spectators into the rest of a small cell, which can cost more than on a wide face at this coverage. Only a metal atom that is added, bare or in a complex, may bond to spectators, and not if one of its ligands is their like. Any other bond to one counts as another species, and so as another step. Whether such a layer would form, or last at a process's temperature, isn't tested here.", "the_layer_alone_in_rev-vdW-DF2": {"copies_by_their_bonds": {"O to 2 Al and 2 Ru": 10, "O to 2 Al": 8, "O to 3 Al": 3, "O to 3 Al and 1 Ru": 1}, "copies_under_a_slab_atom": 10, "it_rebuilds_the_face": "It moves atoms of the slab by up to about 1.5 Å."}, "known_errors": ["Against 9 binding energies of H, O and small molecules on Ru, Rh and Ir, derived from measurements, the mean absolute error was 0.33 eV (29% of the mean size) in rev-vdW-DF2, 0.49 (43%) in r²SCAN+rVV10, 0.33 (29%) in optB88-vdW and 0.29 (25%) in RPBE. In rev-vdW-DF2, all of them were too strong. RPBE's error is mostly that of NH₃ and two alkanes, which it binds too weakly or not at all. In rev-vdW-DF2, 7 differences between them of over 0.2 eV (0.61 on average) were 25% off, and 100% had the right sign. So rev-vdW-DF2 missed our pass mark (0.2 eV and 25%, with differences under 50% off and 85% right in sign). Trends between faces are barely tested. No measured case had a halogen, a precursor or a large ligand, or was on Mo or a compound.", "That check is of clean faces. Among spectators only two values were checked, water's binding among O on Ru and CO's barrier to burning among O on Rh (with 0.44 of a layer, against the measured 0.5), and the mean absolute error was 0.18 eV (20% of the mean size) in rev-vdW-DF2, 0.33 (37%) in r²SCAN+rVV10, 0.18 (21%) in optB88-vdW and 0.27 (30%) in RPBE. These are too few for a pass.", "A lower arrangement may exist. A fragment that is no step's reactant has seldom had such a start.", "Of 161 random states and tops on covered faces, a search twice as long from another seed found one lower by over 0.1 eV for 29 (18%), by 1.12 eV at most, and only a higher one for 25. It found one for 1 of the 2 that had none.", "In 14 random cases with no spin in the narrower cells, VASP's r²SCAN+rVV10 gave the saddles' heights over their two ends within 0.008 eV of this program's on average (1.0% of their mean size), and 0.04 eV at worst."], "search": "The learned potential PET-MAD relaxed 56 starts, and then 32 changes to the lowest. Some were set aside, as it bonded to a spectator (22 starts); two spectators came within bonding distance (12 starts); one of the slab's atoms left its site (7 starts). Another learned potential relaxed the lowest again. DFT relaxed 4 of the proposed structures.", "reaction": "H2O(g) → H2O*", "its_energy_eV": {"covered": {"rev-vdW-DF2": -1.25, "r²SCAN+rVV10": -1.45, "optB88-vdW": -1.27, "RPBE": -0.68, "range": "0.77 eV, 66% of their mean size (0.20 eV without RPBE)", "signs": "agree"}, "clean": {"rev-vdW-DF2": -0.6, "r²SCAN+rVV10": -0.69, "optB88-vdW": -0.6, "RPBE": -0.29}}, "rise_from_the_clean_face_eV": {"rev-vdW-DF2": -0.65, "r²SCAN+rVV10": -0.76, "optB88-vdW": -0.67, "RPBE": -0.39, "range": "0.37 eV, 60% of their mean size (0.11 eV without RPBE)", "signs": "agree"}, "in_rev-vdW-DF2": {"bonded": "O to 1 Al", "bonded_on_the_clean_face": "O to 1 Al", "bonds_to_the_slab_Å": {"O1–Al(s)": [1.95]}, "own_bonds_Å": {"O1–H2": 1.03, "O1–H3": 0.98}, "bader_charge_e": -0.04, "bader_charges_e": {"O1": -1.27, "H2": 0.63, "H3": 0.61}, "work_function_eV": {"the_layer_alone": 6.69, "with_it": 6.17}, "to_the_nearest_spectators_Å": ["H2–O(l) 1.55", "O1–O(l) 2.60", "O1–O(l) 2.61"], "structure_Å": "O1 0.00 0.00 1.41; H2 -0.53 0.87 1.26; H3 -0.49 -0.53 2.08; Al(s) 0.16 -1.13 -0.17; O(l) -1.52 1.85 0.56; O(l) -0.73 -2.36 0.62; O(l) 1.78 -0.27 -0.48"}, "notes_on_the_results": {"doubts": ["H2O*, with the layer, moves an atom of the slab by about 1.5 Å, so it doesn't simply lie on the face as that was cut."]}, "run_times": ["a search for a fragment's layers with the learned potential PET-MAD (109 atoms): 3,048 s on 16 vCPUs (AMD EPYC).", "anneals by molecular dynamics, and relaxations with a learned potential, and not DFT (106 atoms): 99 s on one shared H100.", "relaxations with a learned potential, and not DFT, 2 runs (106 to 109 atoms): 2 to 4 s each on one shared H100.", "rev-vdW-DF2 relaxation of a slab in our DFT code, 9 runs (106 to 109 atoms): 50 to 470 s each on 16 vCPUs (AMD EPYC, Intel Xeon).", "rev-vdW-DF2 single point on a slab in our DFT code, with a search for lower electronic states, 3 runs (106 to 109 atoms): 62 to 303 s each on 16 vCPUs (AMD EPYC, Intel Xeon).", "a search for a fragment's poses with the learned potential PET-MAD (87 atoms): 107 s on 16 vCPUs (AMD EPYC).", "a search for a fragment's poses among spectators with the learned potential PET-MAD (109 atoms): 655 s on 16 vCPUs (Intel Xeon).", "r²SCAN+rVV10 single point on a slab in our DFT code, with a search for lower electronic states, 2 runs (106 to 109 atoms): 94 to 331 s each on 16 vCPUs (AMD EPYC, Intel Xeon).", "optB88-vdW single point on a slab in our DFT code, with a search for lower electronic states, 2 runs (106 to 109 atoms): 42 to 224 s each on 16 vCPUs (AMD EPYC, Intel Xeon).", "RPBE single point on a slab in our DFT code, with a search for lower electronic states, 2 runs (106 to 109 atoms): 39 to 42 s each on 16 vCPUs (AMD EPYC).", "rev-vdW-DF2 force constants of an adsorbate by finite differences in our DFT code (109 atoms): 441 s on 16 vCPUs (Intel Xeon)."]}